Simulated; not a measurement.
{"formula": "InHfF6", "space_group": "Fm-3m", "property": "electric field gradients and quadrupole couplings", "method": {"name": "r²SCAN", "program": "dft", "known_error": "In our tests on 74 crystals, none a known magnet or with a U, 83 quadrupole couplings lay typically 10% from the measured ones, but small ones can be far off, and in four salts with nearly degenerate d orbitals Fe's Mössbauer splittings were mostly 1.6 to 3 times too large."}, "notes": ["The gradients are for atoms at rest. Vzz is the tensor's principal value of largest size. A coupling is the size of eQVzz/h, for the isotope's tabulated quadrupole moment Q (Stone, IAEA, INDC(NDS)-0833, 2021).", "Spin–orbit coupling is left out, which can move the gradients at and beside In and Hf. In our tests it moved some heavy elements' by next to nothing, and Bi's in Bi₂Se₃ by over half.", "The gradients are those of the magnetic state, whose order, uneven filling of the orbitals or slight distortion can give a site a gradient or an asymmetry that the structure's symmetry forbids. Where it makes a site's atoms differ, the largest is given. An NQR line leaves out the hyperfine field of that order, which would split it.", "The remaining notes are on the crystal's structure and ground state.", "r²SCAN can choose the wrong magnetic order, or give one to a crystal that really has none."], "caution": "The crystal's structure or ground state is in some doubt; see the notes after the results.", "values": {"sites": {"In": {"Vzz_1e21_V_per_m2": 0.0}, "Hf": {"Vzz_1e21_V_per_m2": 0.143, "asymmetry": 0.0, "isotope": "177Hf", "quadrupole_coupling_size_MHz": 11.6, "highest_NQR_line_MHz": 2.49}, "F": {"Vzz_1e21_V_per_m2": 7.38, "asymmetry": 0.0, "Vzz_axis": "along ⟨100⟩ (towards a neighbouring Hf)"}}}, "structure": {"cell": {"a": 8.618}, "sites": [["In", "4a", 0, 0, 0], ["Hf", "4b", 0.5, 0.5, 0.5], ["F", "24e", 0.2675, 0, 0]], "relaxed_in": "r²SCAN", "starting_structure": "a calculated one from the Alexandria database"}, "ground_state": {"method": "r²SCAN", "program": "dft", "energy_above_hull_meV_per_atom": 166, "magnetic_order": "antiferromagnetic"}, "notes_on_the_results": {"notes": ["Among the atoms of F, Vzz lies along 3 different directions.", "By Löwdin's projections, F's p orbital along the axis of Vzz holds 1.79 electrons, and the two across it 1.90 each on average. These counts move charge from anions to cations, so they compare only between sites with like neighbours, and to about 0.03 electron. In our tests an imbalance of under 0.2 electron followed the gradient poorly.", "The remaining notes are on the crystal's structure and ground state.", "Where a spin is spread over several atoms, as here, the gap in r²SCAN was typically about half of HSE06's in our tests."]}, "run_times": {"this_property": ["r²SCAN single point with electric field gradients (16 atoms, 256 k-points, spin-polarised): 21 s on 16 vCPUs (AMD EPYC).", "r²SCAN single point (16 atoms, 256 k-points, spin-polarised): 29 s on 16 vCPUs (AMD EPYC).", "Together these used 13 vCPU-minutes."]}}